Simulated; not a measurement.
{"formula": "Mg2Al3CrS8", "space_group": "R-3m", "property": "effective masses", "method": {"name": "r²SCAN without spin–orbit coupling or phonons, as the bare bands' conductivity masses, averaged over each edge's carriers at 300 K", "program": "The DFT code and BoltzTraP2 26.3.1", "known_error": "We have no test on magnets, whose masses depend strongly on the functional."}, "notes": ["A carrier's mass is the harmonic mean over directions.", "The distance to the next band is the least at one k-point, among the states within 0.1 eV of the edge.", "The moments are held in their order, which a real crystal may have lost at 300 K. Another order, even of nearly the same energy, can halve or double a heavy mass.", "The remaining notes are on the crystal's structure and ground state.", "r²SCAN can choose the wrong magnetic order, or give one to a crystal that really has none."], "caution": "The crystal's structure or ground state is in some doubt; see the notes after the results.", "structure": {"cell": {"a": 7.184, "c": 17.699}, "sites": [["Mg", "6c", 0, 0, 0.3742], ["Al", "9d", 0.5, 0, 0.5], ["Cr", "3a", 0, 0, 0], ["S", "6c", 0, 0, 0.238], ["S", "18h", 0.1507, 0.8493, 0.0876]], "relaxed_in": "r²SCAN", "starting_structure": "a calculated one from the Materials Project"}, "values": {"electron_mass_mₑ": 1.4, "electron_masses_by_direction_mₑ": {"in the ab plane": 1.2, "along c": 1.7}, "electron_density_of_states_mass_mₑ": 2.5, "effective_density_of_conduction_states_at_300_K_per_cm3": 9.7e+19, "distance_to_the_next_conduction_band_of_its_spin_eV": 0.33, "hole_mass_mₑ": 1.6, "hole_masses_by_direction_mₑ": {"in the ab plane": 1.5, "along c": 1.8}, "hole_density_of_states_mass_mₑ": 4.5, "effective_density_of_valence_states_at_300_K_per_cm3": 2.4e+20, "distance_to_the_next_valence_band_of_its_spin_eV": 0.0}, "ground_state": {"method": "r²SCAN", "program": "dft", "energy_above_hull_meV_per_atom": 12, "magnetic_order": "antiferromagnetic"}, "notes_on_the_results": {"notes": ["The magnetic cell is twice as large as the crystal's primitive cell. That folds the bands, so the next band can be the same one, brought from another wavevector.", "The remaining notes are on the crystal's structure and ground state.", "Without a U, the gap in r²SCAN of a compound with moments on an open d shell can be several times too narrow."]}, "run_times": {"this_property": ["r²SCAN single point with band energies, 6 runs (28 atoms, 98 k-points, spin-polarised): from 16 s (bands at 16 k-points) to 2.5 min (bands at 320 k-points) on 16 vCPUs (AMD EPYC), summing to 7.0 min.", "BoltzTraP2, band interpolation and Boltzmann transport (28 atoms, 22 bands, 579 irreducible k-points): 12 s on 4 vCPUs (Intel Xeon).", "Together these used 1.9 vCPU-hours."]}}